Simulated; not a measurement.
{"formula": "C14H10Br2Cu2N4", "space_group": "P2_1/c", "property": "band gap", "method": {"name": "HSE06, without phonons or spin–orbit coupling, but for the values that name the coupling", "program": "dft", "known_error": "In our tests on 80 compounds of Cu or Ag, HSE06 missed the measured gap by 0.35 eV on average, and was usually too narrow."}, "notes": ["HSE06's band edges were sought on its k-mesh, at points where the ground state's bands lie at or near their edges, and where its own levels pointed to a narrower gap. So a place that symmetry doesn't fix is usually taken from those bands, and is only rough.", "Coordinates of k are in the reciprocal axes of the conventional cell.", "The remaining notes are on the crystal's structure and ground state.", "r²SCAN binds monovalent Cu in halides too weakly against divalent Cu and the metal, by 0.3 to 0.5 eV for each Cu atom in our tests against measurement. So it makes the real CuCl, CuBr and CuI unstable, and halides with less Cu too stable."], "structure": {"cell": {"a": 7.016, "b": 17.847, "c": 6.548, "beta": 117.28}, "sites": [["Cu", "4e", 0.1579, 0.2337, 0.052], ["C", "4e", 0.0613, 0.5968, 0.6789], ["C", "4e", 0.1309, 0.6447, 0.0898], ["C", "4e", 0.1833, 0.5516, 0.8646], ["C", "4e", 0.2275, 0.577, 0.0834], ["C", "4e", 0.3666, 0.5379, 0.2961], ["C", "4e", 0.3892, 0.0401, 0.7979], ["C", "4e", 0.48, 0.5777, 0.5017], ["N", "4e", -0.022, 0.6627, 0.6962], ["N", "4e", 0.0087, 0.6851, 0.9054], ["H", "4e", 0.0272, 0.5816, 0.505], ["H", "4e", 0.1488, 0.6683, 0.2503], ["H", "4e", 0.2503, 0.4998, 0.8392], ["H", "4e", 0.302, 0.0723, 0.6421], ["H", "4e", 0.473, 0.6384, 0.5051], ["Br", "4e", 0.3941, 0.1902, 0.4345]], "relaxed_in": "r²SCAN+rVV10", "starting_structure": "a measured one from the Crystallography Open Database"}, "values": {"band_gap_eV": 1.72, "gap_type": "indirect", "valence_top_at": "zone-boundary point k = (0.5, 0, 0)", "conduction_bottom_at": "zone-boundary point k = (0.5, 0.5, −0.5)", "least_direct_gap_eV": 1.9, "least_direct_gap_at": "near k = (0.33, 0, −0.33)", "band_gap_with_spin_orbit_eV": 1.71}, "ground_state": {"method": "r²SCAN+rVV10", "program": "dft", "energy_above_hull_meV_per_atom": 285, "band_gap_eV": 0.87, "magnetic_order": "none"}, "notes_on_the_results": {"notes": ["The gap with spin–orbit coupling is HSE06's, less the 0.01 eV that the coupling takes from the gap in r²SCAN on this structure.", "The remaining notes are on the crystal's structure and ground state.", "Its volume ends 6% smaller than in the measured structure from which it began. The calculation leaves out thermal and zero-point expansion."]}, "run_times": {"this_property": ["HSE06 single point with band energies (64 atoms, 12 k-points, bands at 7 k-points): 40 s on 32 vCPUs (AMD EPYC).", "r²SCAN single point, 2 runs (64 atoms): 11 s (16 k-points) and 30 s (72 k-points) on 16 vCPUs (AMD EPYC).", "r²SCAN single point with band energies, 2 runs (64 atoms, 48 k-points): 28 s (bands at 28 k-points) and 54 s (bands at 80 k-points) on 16 vCPUs (AMD EPYC).", "r²SCAN+SOC single point with band energies (64 atoms, 24 k-points, with a search for the band edges over many further k-points): 47 s on 16 vCPUs (AMD EPYC).", "Together these used 67 vCPU-minutes.", "Of these, the runs added for a study of the band edges with spin–orbit coupling (methods run: r²SCAN, r²SCAN+SOC) used 45 vCPU-minutes.", "A calculation may also rest on runs that weren't added for it."]}}